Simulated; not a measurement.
{"title": "H(g) + H* → H₂(g), at a surface Si atom on H-covered Si₀.₇₅Ge₀.₂₅(001)-2×1, strained to the lattice of Si (−1.0%)", "sort": "abstraction by a radical", "process": "epitaxy on Si₀.₇₅Ge₀.₂₅ from the vapour, or its doping, pretreatment or contamination", "equation": "H(g) + H* → H₂(g)", "surface": "H-covered Si₀.₇₅Ge₀.₂₅(001)-2×1, strained to the lattice of Si (−1.0%): rows of dimers, eight to a cell. Each dangling bond bears H. The site is a surface Si atom. In the equation, * marks a group on the surface.", "molecules": ["atomic hydrogen"], "series": [{"series": "abstraction by a radical, as the crystal changes (reaction: H(g) + H* → H₂(g); face: (001)-2×1; cover of the other sites: H; strain: that of growth on Si; at a surface Si atom)", "what_changes": "the crystal", "here": "Si₀.₇₅Ge₀.₂₅"}], "method": {"slab": "The slab has 7 atomic layers, and was built, before its strain, at the weighted mean of the r²SCAN+rVV10 lattice constants of Si and Ge. Its atoms are in one fixed random arrangement, apart from the site's, and other arrangements would give other values. Its lowest two layers are held, as is the underside's ending of H. The top's reconstruction and cover were chosen, and weren't tested against others. For this record DFT relaxed all but the 64 held atoms of the slab's 160 (Ge₂₇Si₈₅H₄₈), in a periodic cell of 15.37 by 15.37 Å at 90° (2.36 nm²) that is 25 Å high.", "dft": "Plane-wave PAW DFT in our DFT code, with a cutoff of 510 eV (around which the plane waves fade out), the single k-point (0.25, 0.25), Gaussian smearing of 0.02 eV and a dipole correction. Each gas is one molecule in a box, at the same cutoff. Structures were converged on r²SCAN+rVV10's own forces, to 0.03 eV/Å unless a doubt says otherwise, by our optimiser, in which a learned potential only chooses the next point. Each energy is then a single point with a search for lower electronic states, magnetic ones included. The values in HSE06-D3(BJ), rev-vdW-DF2, RPBE and ωB97M-V are such single points on r²SCAN+rVV10's structures, and not those methods' own minima or saddles. RPBE has no dispersion term, so can put a state that dispersion binds, as it does a large adsorbed molecule, far too high.", "search": "Paths were searched with the potential PET-MAD (PET-MAD-S 1.6, learned from r²SCAN without spin), with D3(BJ) added. From 1 choice of reacting atoms it relaxed 80 poses with the bonds half made, tried to climb from 9 of them to saddles, and drove the bonds from 10 other starts, and found 10 paths, repeats included. One of the lowest paths was then tried in DFT. A lower path, or another reaction altogether, may exist. Any barrier between the gas and the path's start wasn't searched for in DFT.", "clusters": "A value “on a cluster” is the slab's in ωB97M-V, plus the named method's less ωB97M-V's on H11GeSi3, which is cut from each structure around the reacting atoms, with H on its 8 cut bonds. A gas is its own cluster. Those runs are our DFT code's, all-electron and scalar-relativistic, with the functionals in x2c-TZVPPall with added diffuse functions, and with no counterpoise correction. CCSD(T) is on restricted Hartree–Fock orbitals, with a frozen core and frozen natural orbitals, in x2c-TZVPPall, and MP2 adds the step to x2c-QZVPPall with diffuse functions, without extrapolating. Whatever the cluster leaves out, such as most of a molecule's binding by dispersion, stays the hybrid's. As a test of the cut, the change from r²SCAN+rVV10 to ωB97M-V in the reaction energy differs by 0.01 eV between cluster and slab, or 1% of that value.", "zero_point_terms": "They are harmonic, from the vibrations of 7 atoms at and around the reacting bonds, with all the others held. Each is for r²SCAN+rVV10's own states, and needn't suit a method whose value is between others.", "warnings": "The optimiser's points go through the program's interface for dynamics, which can warn of a trajectory's energy whenever the search jumps to an unrelated structure. A real change of electronic state at a given structure shows against its single point, and is then listed as a doubt."}, "known_errors": ["This sort of step missed our check against measurements. Against 3 measured activation energies for an H atom to take hydrogen from silicon or diamond, with zero-point terms added and the lowest of our mechanisms for each, r²SCAN+rVV10 was off by 0.15 eV on average (131% of their mean size), and too low in each. Most of that error is diamond's, as silicon has almost no barrier.", "In 94 random steps of this kind, a second search with two to four times the tries found a path more than 0.1 eV lower, or one with no barrier, in 6, where barriers averaged 1.0 eV. Six slower ones hadn't ended, and neither search can find a mechanism that wasn't among its routes.", "On our structures, mostly of non-metals, VASP's single points repeated 133 of r²SCAN+rVV10's barriers to 0.008 eV on average (1% of their mean size), and 159 reaction energies to 0.012 eV (1%). A finer k-mesh moved such values by under 0.01 eV on average (under 1%), and by 0.17 eV at most.", "Energies are electronic ones, extrapolated to no smearing, with no zero-point, thermal or entropy terms and no spin–orbit coupling. They hold for this slab and coverage, and the slab's size wasn't varied for this case."], "reacting_bonds": {"site_and_mechanism": "the radical bonds to the H atom", "bonds_to_form": ["H161–H159"], "bonds_to_break": ["Si11–H159"]}, "outcome": "No barrier was found along this path. DFT followed it downhill to the reacted state. It starts 0.03 eV below the reactants apart, with the gas's nearest atom 2.4 Å from one of the surface's.", "values": [{"quantity": "barrier from the path's start to its end", "definition": "No saddle was found, in r²SCAN+rVV10. The other methods didn't test that.", "eV": {"r²SCAN+rVV10": 0.0}}, {"quantity": "reaction energy", "definition": "The energy of the products apart less that of the reactants apart. It's negative where the step releases energy. The surface after was relaxed from this path's end, and may not be in its lowest form.", "eV": {"r²SCAN+rVV10": -1.16, "CCSD(T) on a cluster": -1.04, "HSE06-D3(BJ)": -1.08, "rev-vdW-DF2": -1.28, "RPBE": -1.22, "ωB97M-V": -0.97}, "agreement": "The slab's 4 methods with dispersion agree on the sign, and span 0.31 eV, or 27% of r²SCAN+rVV10's value. RPBE, without dispersion, has the same sign as r²SCAN+rVV10.", "zero_point_term_to_add_eV": {"r²SCAN+rVV10": 0.06}}, {"quantity": "reaction energy before anything leaves", "definition": "The energy of the path's end less that of the reactants apart.", "eV": {"r²SCAN+rVV10": -1.18, "CCSD(T) on a cluster": -1.06, "HSE06-D3(BJ)": -1.13, "rev-vdW-DF2": -1.32, "RPBE": -1.21, "ωB97M-V": -1.0}, "agreement": "The slab's 4 methods with dispersion agree on the sign, and span 0.32 eV, or 27% of r²SCAN+rVV10's value. RPBE, without dispersion, has the same sign as r²SCAN+rVV10.", "zero_point_term_to_add_eV": {"r²SCAN+rVV10": 0.11}}, {"quantity": "desorption energy of what leaves", "definition": "The energy of the products apart less that of the path's end. It includes the surface's relaxation afterwards, and no barrier to it was searched for.", "eV": {"r²SCAN+rVV10": 0.02, "CCSD(T) on a cluster": 0.03, "HSE06-D3(BJ)": 0.05, "rev-vdW-DF2": 0.04, "RPBE": -0.01, "ωB97M-V": 0.03}, "agreement": "The slab's 4 methods with dispersion agree on the sign, and span 0.03 eV.", "zero_point_term_to_add_eV": {"r²SCAN+rVV10": -0.05}}], "states": {"about": "All of these are r²SCAN+rVV10's, unless a key names another method. An atom's number is its place in the cell, and a bonded neighbour is any atom within about 1.3 times the sum of the covalent radii, which at a saddle can be a mere contact. Energies count from the surface before the step, with any arriving gas far away. Stiff vibrations are the harmonic ones above 1300 cm⁻¹, of the atoms around the reacting bonds alone. Bader's charges are left out where their basins were doubtful, and on a slab with covalent bonds between like atoms, where their signs can mislead. Löwdin's are on another scale, and are too positive by the electrons that their orbitals miss, as their mean shows. Atoms' moments are Hirshfeld's. A slab's gap and edges are those of the whole thin slab at its k-points, surface states and underside included, so they aren't the material's own. Those points omit Γ, so they can overstate even the slab's gap, and serve only to compare states. Where a molecule has no bound empty level, its LUMO is a state of its box. The dipole is the whole cell's, and is positive where its positive end is on top.", "in_order": [{"state": "the surface before the step", "is": "a minimum", "lengths_Å": {"Si11–H159": 1.49}, "stiff_vibrations_per_cm": [2156, 2163], "bonded_neighbours_Å": {"Si11": "H159 1.49, Si27 2.34, Si12 2.40, Ge23 2.38", "H159": "Si11 1.49"}, "loewdin_charges_e": {"Si11": 0.17, "H159": -0.04, "mean of all atoms": 0.04}, "gap_eV": {"r²SCAN+rVV10": 1.97, "HSE06-D3(BJ)": 2.42}, "band_edges_from_the_vacuum_eV": {"r²SCAN+rVV10": {"highest_filled": -5.23, "lowest_empty": -3.26}, "HSE06-D3(BJ)": {"highest_filled": -5.46, "lowest_empty": -3.04}}, "dipole_e_Å": 0.23}, {"state": "the arriving gas", "is": "an atom of H", "bonded_neighbours_Å": {"H161": "none"}, "loewdin_charges_e": {"H161": 0.0, "mean of all atoms": 0.0}, "moments_muB": {"molecule": 1.0, "H161": 1.0}}, {"state": "the path's start", "is": "no minimum, but the point from which DFT's free relaxation began, as the potential's search placed it", "energy_eV": -0.03, "lengths_Å": {"H161–H159": 2.41, "Si11–H159": 1.5}}, {"state": "the path's end", "is": "a minimum", "energy_eV": -1.18, "lengths_Å": {"H161–H159": 0.74, "Si11–H159": 3.15}, "stiff_vibrations_per_cm": [2160, 4367], "bonded_neighbours_Å": {"Si11": "Si27 2.33, Si12 2.39, Ge23 2.37", "H159": "H161 0.74", "H161": "H159 0.74"}, "loewdin_charges_e": {"Si11": 0.05, "H159": 0.02, "H161": 0.05, "mean of all atoms": 0.04}, "moments_muB": {"cell": 1.0, "Si11": 0.57}, "gap_eV": {"r²SCAN+rVV10": 1.21, "HSE06-D3(BJ)": 1.52}, "dipole_e_Å": 0.22}, {"state": "the surface after the step", "is": "a minimum", "stiff_vibrations_per_cm": [2161], "bonded_neighbours_Å": {"Si11": "Si27 2.33, Si12 2.39, Ge23 2.37"}, "loewdin_charges_e": {"Si11": 0.05, "mean of all atoms": 0.04}, "moments_muB": {"cell": 1.0, "Si11": 0.6}, "gap_eV": {"r²SCAN+rVV10": 1.22, "HSE06-D3(BJ)": 1.53}, "band_edges_from_the_vacuum_eV": {"r²SCAN+rVV10": {"highest_filled": -5.08, "lowest_empty": -3.86}, "HSE06-D3(BJ)": {"highest_filled": -5.26, "lowest_empty": -3.73}}, "dipole_e_Å": 0.21}, {"state": "the leaving gas", "is": "a molecule of H₂", "lengths_Å": {"H161–H159": 0.74}, "stiff_vibrations_per_cm": [4432], "bonded_neighbours_Å": {"H159": "H161 0.74", "H161": "H159 0.74"}, "loewdin_charges_e": {"H159": 0.04, "H161": 0.04, "mean of all atoms": 0.04}, "homo_lumo_gap_eV": {"r²SCAN+rVV10": 10.91, "HSE06-D3(BJ)": 11.49}}]}, "structures": {"about": "Positions in Å of the reacting groups and the atoms that hold them, with the vacuum along +z. The slab is periodic in its plane, so two bonded atoms may be printed a cell apart. The minima and saddles are r²SCAN+rVV10's.", "the path's start": "Si11 8.45 7.74 15.19; Si12 10.85 7.70 15.15; Ge23 7.80 5.80 13.96; Si27 7.84 9.62 13.92; H159 7.92 7.76 16.59; H161 7.89 7.87 18.99", "the path's end": "Si11 8.47 7.74 15.13; Si12 10.86 7.70 15.14; Ge23 7.79 5.79 13.96; Si27 7.83 9.62 13.92; H159 6.77 8.02 17.77; H161 6.47 8.06 18.45"}, "run_times": ["relaxations with the learned potential PET-MAD and D3(BJ) (160 atoms): 39 s on 8 vCPUs (AMD EPYC).", "search for the step's paths with the learned potential PET-MAD and D3(BJ) (161 atoms): 517 s on 16 vCPUs (Intel Xeon).", "r²SCAN+rVV10 relaxation in our DFT code, with the learned potential PET-MAD choosing the steps, 2 runs (159 to 160 atoms): 54 to 348 s each on 16 vCPUs (AMD EPYC).", "r²SCAN+rVV10 single point in our DFT code, with a search for lower electronic states, 4 runs (159 to 161 atoms): 99 to 389 s each on 16 vCPUs (AMD EPYC, Intel Xeon).", "r²SCAN+rVV10 relaxation of a molecule in our DFT code, with the learned potential PET-MAD choosing the steps, 2 runs (1 to 2 atoms): 17 to 35 s each on 8 vCPUs (AMD EPYC).", "r²SCAN+rVV10 single point of a molecule in our DFT code, with a search for lower electronic states, 2 runs (1 to 2 atoms): 26 to 34 s each on 8 vCPUs (AMD EPYC).", "r²SCAN+rVV10 search for saddles and their ends in our DFT code, with the learned potential PET-MAD choosing the steps (161 atoms): 988 s on 16 vCPUs (AMD EPYC).", "rev-vdW-DF2 single point of a molecule in our DFT code, with a search for lower electronic states, 2 runs (1 to 2 atoms): 10 s each on 8 vCPUs (AMD EPYC).", "RPBE single point of a molecule in our DFT code, with a search for lower electronic states, 2 runs (1 to 2 atoms): 7 to 11 s each on 8 vCPUs (AMD EPYC, Intel Xeon).", "HSE06-D3(BJ) single point of a molecule in our DFT code, with a search for lower electronic states, 2 runs (1 to 2 atoms): 8 to 9 s each on 8 vCPUs (AMD EPYC).", "ωB97M-V single point of a molecule in our DFT code, with a search for lower electronic states, 2 runs (1 to 2 atoms): 18 to 55 s each on 8 vCPUs (AMD EPYC, Intel Xeon).", "rev-vdW-DF2 single point in our DFT code, with a search for lower electronic states (160 atoms): 69 s on 16 vCPUs (AMD EPYC).", "RPBE single point in our DFT code, with a search for lower electronic states (160 atoms): 71 s on 16 vCPUs (AMD EPYC).", "HSE06-D3(BJ) single point in our DFT code, with a search for lower electronic states (160 atoms): 24 s on one H200.", "ωB97M-V single point in our DFT code, with a search for lower electronic states (160 atoms): 76 s on one H200.", "rev-vdW-DF2 single points on 2 structures in our DFT code, with a search for lower electronic states (161 atoms): 289 s on 16 vCPUs (AMD EPYC).", "RPBE single points on 2 structures in our DFT code, with a search for lower electronic states (161 atoms): 208 s on 16 vCPUs (AMD EPYC).", "HSE06-D3(BJ) single points on 2 structures in our DFT code, with a search for lower electronic states (161 atoms): 42 s on one H200.", "ωB97M-V single points on 2 structures in our DFT code, with a search for lower electronic states (161 atoms): 186 s on one H200.", "r²SCAN+rVV10 force constants by finite differences in our DFT code, 3 runs (159 to 161 atoms): 493 to 1,173 s each on 16 vCPUs (AMD EPYC).", "r²SCAN+rVV10 force constants by finite differences in our DFT code, 2 runs (1 to 2 atoms): 19 to 24 s each on 8 vCPUs (AMD EPYC).", "single points of a molecule or a capped cluster in HSE06-D3(BJ), ωB97M-V, r²SCAN+rVV10, in a triple-zeta basis, in our DFT code, 5 runs (1 to 15 atoms): 3 to 14 s each on 8 vCPUs (AMD EPYC).", "CCSD(T) of a molecule or a capped cluster in a triple-zeta basis, with MP2 in a quadruple-zeta one, in our DFT code, 5 runs (1 to 15 atoms): 2 to 138 s each on 8 vCPUs (AMD EPYC)."]}